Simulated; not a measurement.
{"formula": "RbCuCl4", "space_group": "C2/c", "property": "orbital make-up of the electronic states", "method": {"name": "r²SCAN+rVV10, with Löwdin's projections of the states", "program": "our DFT code", "known_error": "In our tests on 61 crystals, our DFT code and VASP agreed within 0.05 eV on a centre and 1 point on a share nine times in ten, but another choice of orbitals often changes a share by 10 to 60% of itself, and typically moves a centre by 0.1 eV, or by 0.3 for an early metal's d and 0.7 for a metal's p."}, "notes": ["Our DFT code projects the states on free atoms' orbitals, made orthogonal by Löwdin's method, and our own script averages over energy, so counts and shares are approximate.", "A shell's centre is the mean energy of the middle 80% of its filled states, over all its element's atoms, and its marks are the means around their 10% and 90% points. Its count includes its share of the bonds, so a formally empty shell has one too.", "Energies are from the valence-band top, and states are counted down to −12 eV, or −17 for Rb 4p and Cl 3p. A shell may have gaps between its marks, so its centre is a mean and needn't be a level. Weight in a distant band can pull a mark far out, and the centre too.", "The shares of the highest filled and the lowest empty state are means over any states that are degenerate with them. Those within 0.3 eV can differ, since a flatter band nearby can outweigh that state.", "The rest of the states lies in shells that aren't named, such as most elements' outer s, or in no orbital, as between the atoms. Most metals' empty p shells aren't projected on, so their neighbours' counts and shares take in part of that weight.", "These states are calculated without spin–orbit coupling, which would split Rb 4p."], "caution": "The crystal's structure or ground state is in some doubt; see the notes after the results.", "structure": {"cell": {"a": 13.415, "b": 5.994, "c": 7.861, "beta": 104.06}, "sites": [["Rb", "4e", 0, 0.1516, 0.25], ["Cu", "4c", 0.25, 0.25, 0], ["Cl", "8f", 0.0916, 0.3583, 0.9253], ["Cl", "8f", 0.2026, 0.0444, 0.623]], "relaxed_in": "r²SCAN+rVV10", "starting_structure": "a calculated one, made by putting other elements into a structure from the Materials Project or the Crystallography Open Database and relaxing it with the learned potential PET-OMat"}, "values": {"filled_shells": {"Rb 4p": {"electrons_per_atom": 6.0, "centre_eV": -8.53, "lower_mark_eV": -8.6, "upper_mark_eV": -8.5}, "Cu 3d": {"electrons_per_atom": 9.2, "centre_eV": -2.75, "lower_mark_eV": -4.2, "upper_mark_eV": -1.0}, "Cl 3p": {"electrons_per_atom": 5.5, "centre_eV": -1.63, "lower_mark_eV": -3.9, "upper_mark_eV": -0.3}}, "shares_within_0.3_eV_of_the_valence_band_top_percent": {"Cl 3p": 96, "Cu 3d": 3, "the rest": 1}, "shares_within_0.3_eV_of_the_conduction_band_bottom_percent": {"Cl 3p": 68, "Cu 3d": 30, "the rest": 3}, "shares_of_the_highest_filled_state_percent": {"Cl 3p": 97, "Cu 3d": 2, "the rest": 1}, "shares_of_the_lowest_empty_state_percent": {"Cl 3p": 65, "Cu 3d": 32, "the rest": 3}}, "ground_state": {"method": "r²SCAN+rVV10", "program": "our DFT code", "energy_above_hull_meV_per_atom": 28, "magnetic_order": "none"}, "notes_on_the_results": {"notes": ["The highest energy at which Rb 4p holds most of the states is −8.43 eV, and the next band begins 3.75 eV above that.", "The remaining notes are on the crystal's structure and ground state.", "The crystal's relaxation moved far from the starting structure.", "At its size, the gap in r²SCAN+rVV10 is typically 20 to 40% too narrow, by our tests, and can be under half the real one."]}, "run_times": {"this_property": ["Our DFT code, r²SCAN+rVV10 single point with density of states (12 atoms, 144 k-points, 800-point k-mesh for the density of states): 57 s on 16 vCPUs (Intel Xeon)."]}}